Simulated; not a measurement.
{"formula": "CrCoB", "space_group": "Pnma", "property": "magnetic ground state among collinear orders", "method": {"name": "r²SCAN", "program": "dft", "known_error": "On metals of V to Ni other than oxides and halides in our tests, it told rightly whether a magnet has a net moment or is an antiferromagnet in 82 of 96, made strong magnets' net moments 14% too large on average, and gave moments to 13 of 22 that have no magnetic order. Its competing phases and elements may have used any of our builds. Put on one zero, their energies agreed within 0.13 meV per atom in nine of ten, but about one magnetic run in fifty ended in another state."}, "notes": ["The moments are spins alone, and a site's is that within a sphere whose radius is about 0.4 of its atom's shortest bond.", "r²SCAN puts the magnetic metals Cr, Fe and Co too low in energy beside many of their compounds, so one that has been made can seem unstable, most of all where that element is among its competing phases.", "Plain r²SCAN's moments in the antiferromagnetic metals that we tested were about right where the measured ones are large, but 1 to 2 μB too high where those are about 2 μB or less. Plain r²SCAN also gives moments, small or large, to many metals that have no magnetic order."], "caution": "Some of these results are doubtful; see the notes after them.", "values": {"magnetic_order": "antiferromagnetic", "kind_of_order_is_decided_in_this_method": true, "net_moment_μB_per_formula_unit": 0.0, "site_moments_μB": {"Cr": [1.94, -1.94], "Co": [0.35, -0.35]}, "list_of_orders": [{"order": "the ground state's order (spins opposed in half of the Cr–Cr pairs at 2.73 Å, all at 2.89 Å and all at 6.02 Å)", "energy_meV_per_magnetic_atom": -167}, {"order": "spins opposed in half of the Cr–Cr pairs at 2.73 Å, all at 2.89 Å and none at 6.02 Å", "energy_meV_per_magnetic_atom": -162}, {"order": "spins opposed in all of the Cr–Cr pairs at 2.73 Å, none at 2.89 Å and none at 6.02 Å", "energy_meV_per_magnetic_atom": -152}, {"order": "spins opposed in none of the Cr–Cr pairs at 2.73 Å, all at 2.89 Å and all at 6.02 Å", "energy_meV_per_magnetic_atom": -127}, {"order": "parallel spins (1.5 μB on Cr)", "energy_meV_per_magnetic_atom": 0}]}, "structure": {"cell": {"a": 5.461, "b": 3.202, "c": 6.321}, "sites": [["Cr", "4c", 0.024, 0.25, 0.174], ["Co", "4c", 0.1522, 0.25, 0.5558], ["B", "4c", 0.2761, 0.25, 0.8729]], "relaxed_in": "r²SCAN", "starting_structure": "a calculated one from the Open Quantum Materials Database"}, "ground_state": {"method": "r²SCAN", "program": "dft", "energy_above_hull_meV_per_atom": 60}, "notes_on_the_results": {"notes": ["By their coarse meshes of k-points, the list's energies can be several meV off.", "Learned potentials relaxed some other structures of this formula and put them higher, and DFT didn't calculate them, so one may still be lower.", "Spins are opposed in half of the Cr–Cr pairs at 2.73 Å and in all at 2.89 Å.", "This is the lowest state found from 76 collinear starts. The list's distances and energies, per Cr, are from rougher runs with fewer k-points, on one structure close to the final one. With the two compared states relaxed and with the full k-points, this state lies 141 meV per Cr below parallel spins. The list leaves out further states, from −112 up.", "In its magnetic order, a distortion strains the crystal by up to 0.5%, which is averaged out in the structure that is given."]}}